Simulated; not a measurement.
{"formula": "Tl3NdEr2S6", "space_group": "C2/m", "property": "relaxed structure and formation energy", "method": {"name": "r²SCAN+rVV10", "program": "our DFT code"}, "notes": ["A learned potential took the relaxation's first steps, and DFT finished it. No distortion of lower symmetry was looked for, except any that an order of spins or orbitals brings, so the crystal may be unstable against one.", "The values with spin–orbit coupling rest on a further run, with no atom moved. All the others leave it out. In our tests on six compounds, our DFT code and VASP differed by 0.01 eV per atom on average in the coupling's effect on the formation energy.", "The hull is built from a list of measured and predicted phases of these elements, in the same method. Most of those were relaxed by a learned potential and then loosely by DFT, which in a few left the potential's cell as it was.", "A label such as Tl1 counts that element's sites, in the structure's order.", "Our list of phases has no other structure of this formula, so none was compared.", "Nd and Er are calculated as trivalent, with their 4f electrons held in the core, so those moments and levels are left out. Their PAW files are pslibrary's, regenerated with an added f projector that was set by agreement with VASP.", "Holding 4f in the core leaves false steps in formation energy from one lanthanide to the next. The energy above the hull mostly cancels these steps. A frozen 4f shell overstates the lanthanides' contraction. In our r²SCAN tests against measured cells, insulators' volumes were typically 2% too large with Pr or Nd and 1 to 2% too small with Dy to Tm, against 0.5% too large with Y, La or Lu.", "The gap in r²SCAN+rVV10 is typically 20 to 30% too narrow, by our tests.", "With spin–orbit coupling a gap in r²SCAN+rVV10 is usually too narrow, so it needn't be nearer the real one than the gap without.", "Its values with spin–orbit coupling are our DFT code's without it, plus the changes that VASP finds in r²SCAN, since our DFT code can't add it with our PAW files that hold 4f electrons in the core."], "structure": {"cell": {"a": 6.952, "b": 12.036, "c": 7.802, "beta": 107.26}, "sites": [["Tl", "2a", 0, 0, 0], ["Tl", "4g", 0, 0.3355, 0], ["Nd", "2d", 0, 0.5, 0.5], ["Er", "4h", 0, 0.1667, 0.5], ["S", "4i", 0.2211, 0, 0.6991], ["S", "8j", 0.24, 0.3272, 0.7019]], "relaxed_in": "r²SCAN+rVV10", "before_relaxation": {"source": "a calculated one from the Alexandria database", "space_group": "C2/m", "cell": {"a": 7.031, "b": 12.174, "c": 7.873, "beta": 107.3}, "sites": [["Tl", "2a", 0, 0, 0], ["Tl", "4g", 0, 0.3347, 0], ["Nd", "2d", 0, 0.5, 0.5], ["Er", "4h", 0, 0.1666, 0.5], ["S", "4i", 0.2212, 0, 0.6971], ["S", "8j", 0.2386, 0.3277, 0.6993]]}}, "values": {"formation_energy_eV_per_atom": -1.716, "energy_above_hull_meV_per_atom": 5, "band_gap_eV": 1.77, "gap_is_direct": false, "least_direct_gap_eV": 2.08, "density_g_per_cm3": 6.84, "volume_Å3_per_atom": 25.98, "magnetic_order_without_4f_moments": "none", "formation_energy_with_spin_orbit_eV_per_atom": -1.68, "band_gap_with_spin_orbit_eV": 1.65, "least_direct_gap_with_spin_orbit_eV": 1.91, "dimensions_of_bonding": 3, "is_polar": false, "nearest_neighbours_Å": {"Er–S": 2.72, "Nd–S": 2.82, "Tl–S": 3.16}, "neighbours": {"Tl1": "6 S (2 at 3.16 and 4 at 3.24 Å) [TlS₆ octahedron, angles 76 to 104°]", "Tl2": "6 S (2 at 3.17 and 4 at 3.24 Å) [TlS₆ octahedron, angles 76 to 105°]", "Nd": "6 S (2 at 2.82 and 4 at 2.83 Å) [NdS₆ octahedron, angles 85 to 95°]", "Er": "6 S (2 at 2.72 and 4 at 2.73 Å) [ErS₆ octahedron, angles 85 to 93°]", "S1": "2 Er at 2.72 Å, 1 Nd at 2.82 Å and 3 Tl (1 at 3.16 and 2 at 3.24 Å)", "S2": "2 Er at 2.73 Å, 1 Nd at 2.83 Å and 3 Tl (1 at 3.17 and 2 at 3.24 Å)"}, "shortest_distances_of_other_pairs_Å": {"Tl–Tl": 3.96}, "lowest_mixture_of_other_formulas": [{"formula": "TlErS2", "space_group": "R-3m", "share_of_atoms": 0.667, "formation_energy_eV_per_atom": -1.74, "structure_is_from": "the Materials Project"}, {"formula": "TlNdS2", "space_group": "R-3m", "share_of_atoms": 0.333, "formation_energy_eV_per_atom": -1.681, "structure_is_from": "the Materials Project"}], "energy_above_that_mixture_meV_per_atom": 5}, "notes_on_the_results": {"notes": ["Through its 6 S, each Tl shares edges with 6 Tl, 2 Nd and 4 Er, and corners with 2 Nd and 4 Er. Through its 6 S, Nd shares edges with 6 Tl and 6 Er, and corners with 6 Tl. Through its 6 S, Er shares edges with 6 Tl, 3 Nd and 3 Er, and corners with 6 Tl.", "The formation energy is relative to hcp Tl, double hcp Nd, hcp Er (taken without spin, though weak 5d moments would lower that metal by about 20 meV per atom in r²SCAN with 4f frozen) and orthorhombic S₈.", "No moments survive from a start with parallel spins.", "The band gap is indirect, from the zone-boundary point k = (0, 0, 0.5) to a point near k = (0.09, 1, −0.04). The least direct gap lies at the zone-boundary point k = (0, 0, 0.5). Here k is in the reciprocal axes of the conventional cell.", "In VASP's r²SCAN, the gap with spin–orbit coupling is 1.71 eV, against 1.83 eV without it. Its band edges weren't searched for again with spin–orbit coupling, so its gap with that may be too wide."], "on_the_method": {"known_error": "On compounds with a large volume per atom in our tests, it missed measured formation enthalpies by 0.06 eV per atom and volumes by 1.7% on average. Its competing phases and elements may have used any of our builds. Put on one zero, their energies agreed within 0.13 meV per atom in nine of ten, but about one magnetic run in fifty ended in another state."}}, "run_times": {"relaxation_and_ground_state": ["The learned potential PET-OMat, first guess at the structure, which DFT may not use (12 atoms): 10 s on 4 vCPUs (AMD EPYC).", "Our DFT code, r²SCAN+rVV10 single point (12 atoms, 30 k-points, spin-polarised): 42 s on 4 vCPUs (Intel Xeon).", "Our DFT code, r²SCAN+rVV10 relaxation, 2 runs (12 atoms): 20 s (30 k-points, 6 steps) and 28 s (135 k-points, 3 steps) on 16 vCPUs (Intel Xeon).", "Our DFT code, r²SCAN+rVV10 single point with band energies (12 atoms, 30 k-points, bands at 77 k-points): 11 s on 16 vCPUs (Intel Xeon).", "Our DFT code, r²SCAN+rVV10 single point with band energies, 2 runs (12 atoms, 30 k-points): 21 s (bands at 27 k-points) and 24 s (bands at 29 k-points) on 4 vCPUs (Intel Xeon)."]}}